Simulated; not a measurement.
{"formula": "SmB6O8[B(OH)3](OH)5", "space_group": "P-1", "property": "effective masses", "method": {"name": "r²SCAN+rVV10 without spin–orbit coupling or phonons, as the bare bands' conductivity masses, averaged over each edge's carriers at 300 K", "program": "Our DFT code and BoltzTraP2 26.3.1"}, "notes": ["A carrier's mass is the harmonic mean over directions.", "The distance to the next band is the least at one k-point, among the states within 0.1 eV of the edge.", "A density-of-states mass gives the effective density of states at 300 K, and can lie under the conductivity mass where a band isn't parabolic.", "Real 4f levels, which are left out, can lie within the gap, and then take the place of a band edge.", "Values are capped at 50 mₑ. A heavier mass is only rough, and the interpolation's noise can make it far too light.", "Coordinates of k are in the reciprocal axes of the conventional cell.", "The remaining notes are on the crystal's structure and ground state.", "Sm is calculated as trivalent, with its 4f electrons held in the core, so their moment and levels are left out. Its PAW file is pslibrary's, regenerated with an added f projector that was set by agreement with VASP.", "Sm's empty 4f level may really lie below the conduction band, and narrow the gap.", "The gap in r²SCAN+rVV10 is usually too narrow, unless a real 4f level lies inside it."], "caution": "Some of these results are doubtful; see the notes after them.", "structure": {"cell": {"a": 6.792, "b": 7.124, "c": 12.28, "alpha": 92.61, "beta": 99.62, "gamma": 102.22}, "sites": [["Sm", "2i", 0.2106, 0.2401, 0.4544], ["H", "2i", 0.0427, 0.1639, 0.1348], ["H", "2i", 0.0348, 0.6083, 0.0842], ["H", "2i", 0.1297, 0.5662, 0.6447], ["H", "2i", 0.2025, 0.7405, 0.2244], ["H", "2i", 0.2741, 0.5105, 0.8746], ["H", "2i", 0.3938, 0.2356, 0.0875], ["H", "2i", 0.45, 0.1728, 0.9099], ["H", "2i", 0.4845, 0.9735, 0.6366], ["B", "2i", 0.0661, 0.8295, 0.3625], ["B", "2i", 0.1212, 0.0071, 0.7801], ["B", "2i", 0.2655, 0.7561, 0.5447], ["B", "2i", 0.2808, 0.6666, 0.0144], ["B", "2i", 0.3231, 0.2941, 0.7073], ["B", "2i", 0.3432, 0.6241, 0.3681], ["B", "2i", 0.4091, 0.4014, 0.225], ["O", "2i", 0.0443, 1.0005, 0.3055], ["O", "2i", 0.1005, 0.8993, 0.8667], ["O", "2i", 0.1217, 0.6923, 0.6191], ["O", "2i", 0.1261, 0.3042, 0.6392], ["O", "2i", 0.1659, 0.8932, 0.4771], ["O", "2i", 0.1878, 0.5276, 0.9301], ["O", "2i", 0.1752, 0.6935, 0.098], ["O", "2i", 0.2059, 0.7388, 0.3068], ["O", "2i", 0.2859, 0.5915, 0.4743], ["O", "2i", 0.3018, 0.1338, 0.7782], ["O", "2i", 0.302, 0.4333, 0.308], ["O", "2i", 0.3209, 0.2498, 0.1495], ["O", "2i", 0.4107, 0.4735, 0.7796], ["O", "2i", 0.4494, 0.2703, 0.6243], ["O", "2i", 0.4751, 0.8479, 0.5999], ["O", "2i", 0.4765, 0.7653, 0.0172]], "relaxed_in": "r²SCAN+rVV10", "starting_structure": "a calculated one from the Materials Project"}, "values": {"electron_mass_mₑ": 4.9, "electron_masses_by_direction_mₑ": {"at 9° from [1−10]": 3.5, "at 30° from [110]": 5.1, "at 14° from [11−1]": 8.0}, "electron_mass_within_layers_mₑ": 4.3, "electron_density_of_states_mass_mₑ": 2.8, "effective_density_of_conduction_states_at_300_K_per_cm3": 1.2e+20, "conduction_bottom_at": "Γ", "distance_to_the_next_conduction_band_eV": 0.04, "hole_mass_mₑ": 10, "hole_masses_by_direction_mₑ": {"at 16° from the normal to the bc plane": 4.3, "at 13° from b": 16, "normal to the ab plane": "over 50"}, "hole_mass_within_layers_mₑ": 6.7, "hole_density_of_states_mass_mₑ": 9.3, "effective_density_of_valence_states_at_300_K_per_cm3": 7.2e+20, "valence_top_at": "zone-boundary point k = (0, 0, 0.5)", "distance_to_the_next_valence_band_eV": 0.02}, "ground_state": {"method": "r²SCAN+rVV10", "program": "our DFT code", "energy_above_hull_meV_per_atom": 0, "magnetic_order_without_4f_moments": "none"}, "notes_on_the_results": {"notes": ["The valence band comes within 0.02 eV of its top at Γ too.", "Holes, whose edge lies at the zone-boundary point k = (0, 0, 0.5): 4.28 mₑ at 16° from the normal to the bc plane, 15.8 at 13° from b and 1600 normal to the ab plane, with a harmonic mean of 10.1. Within the layers the mass runs from 4.28 mₑ at 16° from the normal to the bc plane to 15.8 at 13° from b, with a harmonic mean of 6.74. Their band comes within 0.02 eV of that edge at Γ, where the gap counts as direct. Their density-of-states mass, with all bands and valleys, is 9.34 mₑ. At the edge's own wavevector, the next band lies 0.14 eV lower. Among the states within 0.1 eV of the edge, that vertical distance falls to about 0.02 eV."], "on_the_method": {"known_error": "We have no test on bands as narrow as its electrons' and holes', whose masses depend strongly on the functional, and whose real carriers often hop as small polarons."}}, "run_times": {"this_property": ["Our DFT code, r²SCAN+rVV10 single point with band energies, 5 runs (64 atoms, 24 k-points): from 25 s (bands at 55 k-points) to 79 s (bands at 320 k-points) on 16 vCPUs (AMD EPYC), summing to 4.7 min.", "BoltzTraP2, band interpolation and Boltzmann transport (64 atoms, 8 bands, 558 irreducible k-points): 5 s on 4 vCPUs (Intel Xeon).", "Together these used 76 vCPU-minutes."]}}